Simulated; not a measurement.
{"formula": "Ti3NbGa2", "space_group": "P4/mmm", "property": "plasma frequency and Fermi velocity", "method": {"name": "r²SCAN", "program": "The DFT code and BoltzTraP2 26.3.1", "known_error": "In our tests on 28 metals, its plasma frequencies missed the measured ones by 13% in the median and were mostly too high, most of all in the magnets Fe and FeSn, at 1.7 and 2.6 times the measured."}, "notes": ["BoltzTraP2 interpolated the bands from 480 irreducible k-points. The sums over the Fermi surface are at 300 K, without spin–orbit coupling. The plasma frequency is Drude's, unscreened. All electrons are taken to have one mean free path λ, which isn't calculated. Correlations that make electrons heavier are left out.", "These are the figures of the magnetic order that is given, and can change much with that order.", "The remaining notes are on the crystal's structure and ground state.", "r²SCAN can give a metal moments that are too large, or that the real one lacks, and can choose the wrong order."], "structure": {"cell": {"a": 3.286, "c": 9.07}, "sites": [["Ti", "1a", 0, 0, 0], ["Ti", "2g", 0, 0, 0.3285], ["Nb", "1d", 0.5, 0.5, 0.5], ["Ga", "2h", 0.5, 0.5, 0.1706]], "relaxed_in": "r²SCAN", "starting_structure": "a calculated one from the Alexandria database"}, "values": {"plasma_frequency_eV": 3.75, "rms_fermi_velocity_1e5_m_per_s": 3.46, "resistivity_times_mean_free_path_1e-16_ohm_m2": 12.7, "lowest_plasma_frequency_eV": 1.83, "highest_plasma_frequency_eV": 4.41, "resistivity_times_mean_free_path_along_best_axis_1e-16_ohm_m2": 9.4, "resistivity_times_mean_free_path_along_worst_axis_1e-16_ohm_m2": 43.2, "spin_polarisation_of_current_percent": -3}, "ground_state": {"method": "r²SCAN", "program": "dft", "energy_above_hull_meV_per_atom": 111, "magnetic_order": "ferromagnetic"}, "notes_on_the_results": {"notes": ["The plasma frequency is 4.41 eV in the ab plane and 1.83 along c, with a root mean square of 3.75.", "The resistivity times λ is 9.40 × 10⁻¹⁶ Ω m² in the ab plane and 43.2 along c, with a harmonic mean of 12.7.", "The mean plasma frequency is 2.61 eV for the majority spin and 2.69 eV for the minority spin, which add in squares. In these sums the two spins have 0.38 and 0.36 states per eV and atom, with root-mean-square velocities of 3.37 and 3.56 × 10⁵ m/s. With one relaxation time, the current's spin polarisation is 3%, in favour of the minority spin.", "The remaining notes are on the crystal's structure and ground state.", "The crystal lies 111 meV per atom above another structure of this formula, one built by analogy with a form of Ti₃NbAl₂, in space group P-3m1."]}, "run_times": {"this_property": ["r²SCAN single point with band energies, 5 runs (6 atoms, 1,024 k-points, spin-polarised): from 10 s (bands at 320 k-points) to 28 s (bands at 480 k-points) on 16 vCPUs, summing to 79 s.", "BoltzTraP2, band interpolation and Boltzmann transport, 3 runs (6 atoms, 13 bands): from 5 s (84 irreducible k-points) to 7 s (480 irreducible k-points) on 4 vCPUs (Intel Xeon), summing to 18 s.", "Together these used 22 vCPU-minutes."]}}